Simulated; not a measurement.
{"formula": "Ca2Rh5InGa2", "space_group": "P4/mbm", "property": "relaxed structure and formation energy", "method": {"name": "r²SCAN", "program": "dft", "known_error": "On alloys and other crystals with few anions or none in our tests, it missed measured formation enthalpies by 0.05 eV per atom and volumes by 1.5% on average. Its competing phases and elements may have used any of our builds. Put on one zero, their energies agreed within 0.13 meV per atom in nine of ten, but about one magnetic run in fifty ended in another state."}, "notes": ["A learned potential took the relaxation's first steps, and DFT finished it. No distortion of lower symmetry was looked for, except any that an order of spins or orbitals brings, so the crystal may be unstable against one.", "The hull is built from a list of measured and predicted phases of these elements, in the same method. Most of those were relaxed by a learned potential and then loosely by DFT, which in a few left the potential's cell as it was.", "In our tests the cohesive energies of 22 transition metals missed by 0.4 eV per atom on average, and a compound carries its elements' errors in proportion.", "The states at the Fermi level are averaged over about 0.1 eV.", "A label such as Rh1 counts that element's sites, in the structure's order.", "The formation energy is relative to fcc Ca, fcc Rh, tetragonal In and α-Ga.", "Our list of phases has no other structure of this formula, so none was compared."], "structure": {"cell": {"a": 10.146, "c": 3.322}, "sites": [["Ca", "4g", 0.1736, 0.6736, 0], ["Rh", "2c", 0, 0.5, 0.5], ["Rh", "8j", 0.0647, 0.2065, 0.5], ["In", "2a", 0, 0, 0], ["Ga", "4g", 0.3734, 0.8734, 0]], "relaxed_in": "r²SCAN", "before_relaxation": {"source": "a calculated one from the Alexandria database", "space_group": "P4/mbm", "cell": {"a": 10.204, "c": 3.38}, "sites": [["Ca", "4g", 0.1738, 0.6738, 0], ["Rh", "2c", 0, 0.5, 0.5], ["Rh", "8j", 0.0644, 0.2064, 0.5], ["In", "2a", 0, 0, 0], ["Ga", "4g", 0.3738, 0.8738, 0]]}}, "values": {"formation_energy_eV_per_atom": -0.627, "energy_above_hull_meV_per_atom": 23, "cohesive_energy_eV_per_atom": 4.57, "band_gap_eV": 0.0, "states_at_fermi_level_per_eV_per_atom": 0.39, "unenhanced_sommerfeld_coefficient_mJ_per_K2_per_mol_of_atoms": 0.91, "density_g_per_cm3": 8.24, "volume_Å3_per_atom": 17.1, "magnetic_order": "none", "dimensions_of_bonding": 3, "is_polar": false, "nearest_neighbours_Å": {"Rh–Ga": 2.45, "Rh–In": 2.75, "Ca–Ga": 2.87}, "neighbours": {"Ca": "3 Ga (1 at 2.87 and 2 at 3.08 Å), 10 Rh (2 at 2.99, 4 at 3.15 and 4 at 3.18 Å) and 2 Ca at 3.32 Å", "Rh1": "4 Ga at 2.46 Å, 4 Ca at 2.99 Å and 4 Rh at 3.05 Å", "Rh2": "2 Ga at 2.45 Å (85° apart), 2 In at 2.75 Å, 3 Rh (1 at 3.05 and 2 at 3.10 Å) and 4 Ca (2 at 3.15 and 2 at 3.18 Å)", "In": "8 Rh at 2.75 Å [cube]", "Ga": "6 Rh (4 at 2.45 and 2 at 2.46 Å) and 3 Ca (1 at 2.87 and 2 at 3.08 Å)"}, "shortest_distances_of_other_pairs_Å": {"In–In": 3.32, "Ga–Ga": 3.32, "Ca–In": 3.75, "In–Ga": 4.0}, "lowest_mixture_of_other_formulas": [{"formula": "CaRh2Ga", "space_group": "P6_3/mmc", "share_of_atoms": 0.4, "formation_energy_eV_per_atom": -0.677, "structure_is_by_analogy": true}, {"formula": "Ca4Rh9Ga5", "space_group": "R-3m", "share_of_atoms": 0.36, "formation_energy_eV_per_atom": -0.689, "structure_is_by_analogy": true}, {"formula": "CaRh6In5", "space_group": "Cmmm", "share_of_atoms": 0.24, "formation_energy_eV_per_atom": -0.546, "structure_is_from": "Alexandria"}], "energy_above_that_mixture_meV_per_atom": 23}, "notes_on_the_results": {"notes": ["No lower state came from starting with parallel spins."]}, "run_times": {"relaxation_and_ground_state": ["The learned potential PET-MAD, first guess at the structure, which DFT may not use (20 atoms): 13 s on 4 vCPUs (AMD EPYC).", "r²SCAN single point, 2 runs (20 atoms): 15 s (108 k-points, light settings) and 26 s (32 k-points, spin-polarised) on 4 vCPUs (AMD EPYC).", "r²SCAN single point, 3 runs (20 atoms): from 9 s (256 k-points) to 16 s (108 k-points, spin-polarised, light settings) on 16 vCPUs, summing to 37 s.", "r²SCAN relaxation (20 atoms, 108 k-points, 6 steps): 13 s on 16 vCPUs (AMD EPYC).", "r²SCAN single point with band energies (20 atoms, 126 k-points, bands at 96 k-points): 23 s on 16 vCPUs (AMD EPYC).", "Together these used 23 vCPU-minutes."]}}